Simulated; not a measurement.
{"formula": "Ti5Mo", "space_group": "P-1", "property": "electric field gradients and quadrupole couplings", "method": {"name": "r²SCAN", "program": "dft", "known_error": "In our tests on 74 crystals, 83 quadrupole couplings of various elements lay typically 10% from the measured ones, and within 25% four times in five, though small ones can be far off."}, "notes": ["The gradients are for atoms at rest. Vzz is the tensor's principal value of largest size. A coupling is the size of eQVzz/h, for the isotope's tabulated quadrupole moment Q (Stone, IAEA, INDC(NDS)-0833, 2021). A site's number counts its element's sites in the structure's order."], "caution": "Some of these results are doubtful; see the notes after them.", "values": {"sites": {"Ti1": {"Vzz_1e21_V_per_m2": -2.69, "asymmetry": 0.79, "Vzz_axis": "at 50° to its shortest bond (to Mo)", "isotope": "49Ti", "quadrupole_coupling_size_MHz": 16.1, "highest_NQR_line_MHz": 3.21}, "Ti2": {"Vzz_1e21_V_per_m2": 2.61, "asymmetry": 0.37, "Vzz_axis": "towards a neighbouring Ti", "isotope": "49Ti", "quadrupole_coupling_size_MHz": 15.6, "highest_NQR_line_MHz": 3.3}, "Ti3": {"Vzz_1e21_V_per_m2": 2.22, "asymmetry": 0.88, "Vzz_axis": "at 83° to its shortest bond (to Mo)", "isotope": "49Ti", "quadrupole_coupling_size_MHz": 13.2, "highest_NQR_line_MHz": 2.6}, "Mo": {"Vzz_1e21_V_per_m2": -6.88, "asymmetry": 0.11, "isotope": "95Mo", "quadrupole_coupling_size_MHz": 3.66, "highest_NQR_line_MHz": 1.09}}}, "structure": {"cell": {"a": 2.871, "b": 5.424, "c": 6.93, "alpha": 77.25, "beta": 78.62, "gamma": 75.79}, "sites": [["Ti", "1a", 0, 0, 0], ["Ti", "2i", 0.2229, 0.1866, 0.3295], ["Ti", "2i", 0.4641, 0.3356, 0.6791], ["Mo", "1e", 0.5, 0.5, 0]], "relaxed_in": "r²SCAN", "starting_structure": "a calculated one from the Alexandria database"}, "ground_state": {"method": "r²SCAN", "program": "dft", "energy_above_hull_meV_per_atom": 33, "magnetic_order": "none"}, "notes_on_the_results": {"notes": ["At Mo, a coarser mesh of k-points may change the gradient by up to a quarter, or by 0.04 × 10²¹ V/m² where it is small.", "Where the asymmetry is near 1, Vzz's sign and axis say little."]}, "run_times": {"this_property": ["r²SCAN single point with electric field gradients, 2 runs (6 atoms): 23 s (1,840 k-points) and 45 s (3,900 k-points) on 16 vCPUs (Intel Xeon)."]}}